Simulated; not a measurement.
{"formula": "LaCoSi", "space_group": "P4/nmm", "property": "orbital make-up of the electronic states", "method": {"name": "r²SCAN+rVV10, with Löwdin's projections of the states", "program": "our DFT code", "known_error": "In our tests on 61 crystals, our DFT code and VASP agreed within 0.05 eV on a centre and 1 point on a share nine times in ten, but another choice of orbitals often changes a share by 10 to 60% of itself, and typically moves a centre by 0.1 eV, or by 0.3 for an early metal's d and 0.7 for a metal's p."}, "notes": ["Our DFT code projects the states on free atoms' orbitals, made orthogonal by Löwdin's method, and our own script averages over energy, so counts and shares are approximate.", "A shell's centre is the mean energy of the middle 80% of its filled states, over all its element's atoms, and its marks are the means around their 10% and 90% points. Its count includes its share of the bonds, so a formally empty shell has one too.", "Energies are from the Fermi level, and states are counted down to −12 eV, or −17 for La 5d and Si 3p. A shell may have gaps between its marks, so its centre is a mean and needn't be a level. Weight in a distant band can pull a mark far out, and the centre too.", "Densities of states are of both spins, and are converged to about 5%, except beside narrow peaks and in dips. Those at the Fermi level are averaged over about 0.1 eV, so beside a steep edge they take in its tail.", "The rest of the states lies in shells that aren't named, such as most elements' outer s, or in no orbital, as between the atoms. Most metals' empty p shells aren't projected on, so their neighbours' counts and shares take in part of that weight.", "The d shell of La is wide enough to take in part of the neighbours' states, so its weight in the filled states and at the Fermi level can be too high.", "The f shell of La is empty in the free atom, so its count is mixed in from other states, and its weight in the filled states and at the Fermi level depends much on the projection.", "The remaining notes are on the crystal's structure and ground state.", "r²SCAN+rVV10 can give a metal moments that are too large, or that the real one lacks, and can choose the wrong order."], "caution": "The crystal's structure or ground state is in some doubt; see the notes after the results.", "structure": {"origin_choice": 2, "cell": {"a": 4.048, "c": 7.217}, "sites": [["La", "2c", 0.25, 0.25, 0.3099], ["Co", "2a", 0.75, 0.25, 0], ["Si", "2c", 0.25, 0.25, 0.8405]], "relaxed_in": "r²SCAN+rVV10", "starting_structure": "a calculated one from the Materials Project"}, "values": {"filled_shells": {"La 5d": {"electrons_per_atom": 2.4, "centre_eV": -2.12, "lower_mark_eV": -6.6, "upper_mark_eV": -0.4}, "La 4f": {"electrons_per_atom": 0.2, "centre_eV": -1.79, "lower_mark_eV": -4.8, "upper_mark_eV": -0.3}, "Co 3d": {"electrons_per_atom": 7.9, "centre_eV": -2.11, "lower_mark_eV": -3.7, "upper_mark_eV": -0.9}, "Si 3p": {"electrons_per_atom": 2.9, "centre_eV": -3.02, "lower_mark_eV": -5.3, "upper_mark_eV": -1.0}}, "states_at_the_fermi_level_per_eV_per_atom": 0.29, "mean_states_per_eV_per_atom_in_ranges_from_the_fermi_level": {"−1.5 to 0 eV": 0.97, "−0.3 to 0 eV": 0.46, "0 to 0.3 eV": 0.28, "0 to 1.5 eV": 0.78}, "shares_at_the_fermi_level_percent": {"La 5d": 37, "Co 3d": 31, "Si 3p": 20, "La 4f": 4, "the rest": 8}, "states_at_the_fermi_level_per_eV_per_atom_of_its_element": {"La 5d": 0.32, "La 4f": 0.036, "Co 3d": 0.28, "Si 3p": 0.18}}, "ground_state": {"method": "r²SCAN+rVV10", "program": "our DFT code", "energy_above_hull_meV_per_atom": 0, "magnetic_order": "antiferromagnetic", "kind_of_order_is_decided_in_this_method": false}, "notes_on_the_results": {"notes": ["Within 1.5 eV of the Fermi level the density of states, per eV and atom and averaged over about 0.1 eV, is highest (1.81) at −1.35 eV. It stays above half of that from −1.98 to −1.07 eV. Within 1.5 eV of the Fermi level it is lowest (0.26) at +0.10 eV.", "The remaining notes are on the crystal's structure and ground state.", "Learned potentials relaxed some other structures of this formula and put them higher, and DFT didn't calculate them, so one may still be lower.", "The magnetic order is undecided, since the lowest states are too close to rank with confidence.", "In its magnetic order, a distortion strains the crystal by up to 1.0%, which is averaged out in the structure that is given."]}, "run_times": {"this_property": ["Our DFT code, r²SCAN+rVV10 single point with density of states (12 atoms, 180 k-points, 1,296-point k-mesh for the density of states, spin-polarised): 94 s on 16 vCPUs (Intel Xeon)."]}}